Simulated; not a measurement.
{"formula": "MgAl2TiO6", "space_group": "R3", "property": "point defect", "of": {"defect": "Ti on Al's site", "site": ["Al", "3a", 0, 0, 0.2132]}, "method": {"name": "r²SCAN supercell at one k-point, searched from several starting structures in PBEsol, relaxed in VASP, given its energies by single points in our DFT code, corrected for its size, and set against HSE06's band edges", "program": "VASP 6.6.1 for the supercells' structures, with our DFT code for their energies, our DFT code for the band edges and the permittivity, and pydefect 0.10.1 for the correction", "known_error": "This sort of defect wasn't checked systematically, but donors' levels deeper than 0.1 eV were 0.4 eV from measured ones on average, and anion vacancies' 0.6 eV; formation energies were 0.5 eV off for Schottky and Frenkel pairs, nearly all in halides, and a like calculation of neutral oxygen vacancies was 0.8 eV off. All those tests but the oxygen vacancies' had VASP's energies for the supercells, and not our DFT code's. The cells weren't relaxed again in our DFT code, which would usually change the energies only slightly. A capture's relaxation and emission peak are more sensitive to that."}, "notes": ["Charges from +1 to −1 were calculated, in a supercell of 80 atoms whose images lie 9.8 Å apart. There, at one mean-value k-point, away from Γ, VASP relaxed twelve defect structures with PBEsol, and then, with r²SCAN, the best at each charge that the defect held. A relaxation stops, often at its first step in the second functional, once it is predicted to gain under 4 meV more in the first or 8 meV in the second, and that gain is counted. One that runs out of steps may have up to 50 meV left. The size correction (after Kumagai and Oba) uses a static permittivity of 13.8 to 15.0 by axis. Of two sites it is on the one that is lowest at a charge of +1, by 0.22 eV in PBEsol. Its other charges were started only there, and on another site its levels may differ.", "Where Ti has a partly filled d or f shell, its levels are less sure, since r²SCAN misplaces such a shell.", "The remaining notes are on the crystal's structure and ground state.", "In a wide-gap oxide of Ti, V, Nb, Ta, Mo or W, the gap in r²SCAN is typically 0 to 15% below the measured edge of absorption, by our tests."], "caution": "Some of these results are doubtful; see the notes after them.", "values": {"host_band_gap_eV": 5.24, "stable_charges": [1, 0, -1], "transition_levels": [{"charges": "+1/0", "above_valence_band_eV": 4.21, "below_conduction_band_eV": 1.04}, {"charges": "0/-1", "above_valence_band_eV": 4.53, "below_conduction_band_eV": 0.71}], "formation_energy_with_fermi_level_at_valence_band_top_eV": {"+1": -3.82, "0": 0.39, "-1": 4.91}, "formation_energy_with_fermi_level_in_mid_gap_eV": -1.2, "growth_for_these_energies": {"favours_the_defect": "most", "chemical_potentials_from_elements_at_0_K_eV": {"Ti": -2.38, "Al": -2.57}, "in_equilibrium_with": ["the phases into which the crystal would decompose, in its place", "solid Al₂O₃ from the Materials Project", "solid MgAl₂O₄ from the Materials Project", "solid MgTi₂O₅ from the Materials Project", "solid Mg₁₁Ti₂₅O₆₀ from the Materials Project"]}, "opposite_growth": {"chemical_potentials_from_elements_at_0_K_eV": {"Ti": -7.78, "Al": -6.62}, "in_equilibrium_with": ["the phases into which the crystal would decompose, in its place", "O₂ gas at 1000 K and 1 bar", "solid MgAl₂O₄ from the Materials Project", "solid MgTi₂O₅ from the Materials Project"], "adds_to_formation_energy_eV": 1.35}, "unpaired_electrons": {"+1": 0, "0": 1, "-1": 2}, "capture_of_a_carrier": {"charge_before": 0, "captures": "hole", "zero_phonon_line_eV": 4.21, "relaxation_energy_eV": 0.66, "mean_phonon_energy_meV": 87, "huang_rhys_factor": 7.7, "classical_barrier_to_nonradiative_capture_eV": 4.74, "emission_peak_if_radiative_eV": 3.54, "emission_width_at_300_K_eV": 0.58}}, "structure": {"cell": {"a": 4.918, "c": 13.263}, "sites": [["Mg", "3a", 0, 0, 0], ["Al", "3a", 0, 0, 0.2132], ["Al", "3a", 0, 0, 0.7088], ["Ti", "3a", 0, 0, 0.5036], ["O", "9b", 0.03, 0.3474, 0.7814], ["O", "9b", 0.0552, 0.7004, 0.2782]], "relaxed_in": "r²SCAN", "starting_structure": "a calculated one from the Alexandria database"}, "ground_state": {"method": "r²SCAN", "program": "our DFT code", "energy_above_hull_meV_per_atom": 46, "magnetic_order": "none"}, "notes_on_the_results": {"notes": ["Aligned by the mean electrostatic potential, HSE06's valence-band top lies 0.80 eV below r²SCAN's, and its conduction-band bottom 0.55 eV above r²SCAN's, whose gap is 3.89 eV with the supercell's settings. Unless it is said below, a deep level stays put while those edges move, so its depth changes by that edge's shift.", "The formation energies and levels are from single points in our DFT code with r²SCAN, at the same k-point, on the structures that VASP relaxed: the perfect cell's and the defect's at charges of +1, 0 and −1. The elements' energies are our DFT code's too, as the chemical potentials are. The structures, the spins, the orbitals that decide which states count and the relaxation that follows a capture are VASP's. So are r²SCAN's own gap and band edges above, and the energy by which the perfect crystal traps a carrier, which therefore compares only roughly with the energies here.", "At a charge of +1, it has 6 O at 1.85 to 2.07 Å, where Al had 6 O at 1.84 to 2.01 Å. At a charge of 0, with one unpaired electron and 44% of the atoms' spin on one Ti, it has 6 O at 1.91 to 2.08 Å, where Al had 6 O at 1.84 to 2.01 Å. At a charge of −1, with two unpaired electrons and 88% of the atoms' spin on three Ti, it has 6 O at 1.91 to 2.10 Å, where Al had 6 O at 1.84 to 2.01 Å.", "These energies put the crystal 46 meV per atom above its competing phases of other formulas, so it is taken as level with them, which narrows the chemical potentials' range or fixes them.", "At a charge of 0 the defect can capture a hole from the valence-band top, which frees 4.21 eV. The atoms then move, by 0.7 amu^½ Å in mass-weighted distance, and give 0.66 eV to phonons, so the emission peaks at 3.54 eV. Of that relaxation, 0.38 eV is the correction for the cell's size, mostly for the ions' polarisation beyond it. The motion and its forces are only those within the cell. By the forces that set off that motion, the phonons' mean energy is 87 meV, and so the Huang–Rhys factor is 7.7. That makes the band 0.56 eV wide at half its height in the cold, and 0.58 eV at 300 K. The two states' parabolas cross 4.7 eV up, which is the classical barrier to capture without light. Any error in HSE06's gap passes into these energies. Stiff modes rule the phonons' mean energy, so the Huang–Rhys factor is a lower bound. This isn't the light of a transition within Ti's own d or f shells, which wasn't calculated. The hole is taken from its band's edge, though by this method it first traps itself in this crystal, by 0.71 eV, which would lower the zero-phonon line by as much. In our tests in GaN, this method's emission peaks were 0.15 to 0.9 eV too low.", "O₂ is taken as no richer than at 1000 K and 1 bar, and all else is at 0 K. With the Fermi level less than 3.82 eV above the valence-band top, or less than 0.33 eV below the conduction-band bottom, its energy is below zero, so it would form until it had pushed the Fermi level back.", "By this method, the last electron at a charge of −1 is bound hardly more deeply, if at all, than one that traps itself in the perfect crystal, which gains 0.86 eV with its self-interaction avoided. So it may belong or pass to the host, and that charge may not be stable. Each charge's spin was chosen at a k-point that splits degenerate levels, and in PBEsol unless another came close there, so a higher one may be the true one. Only the nearest neighbours are listed, so longer bonds may be left out. In such a compound of Ti, HSE06's gap may be too wide as well as too narrow, and the levels' depths err with it. The edges' error also passes into the formation energies of charged states, and of those with a shallow or localised carrier."]}, "run_times": {"this_property": ["Our DFT code, r²SCAN single point (10 atoms, 100 k-points): 6 s on 4 vCPUs (Intel Xeon).", "Our DFT code, HSE06 single point with band energies (10 atoms, 4×4×4 k-mesh, bands at 2 k-points): 18 s on 16 vCPUs (Intel Xeon).", "Our DFT code, r²SCAN single point with band energies (10 atoms, 6×6×6 k-mesh, bands at 4 k-points): 11 s on 4 vCPUs (Intel Xeon).", "Our DFT code, r²SCAN DFPT Γ-point phonons, permittivity and Born charges with their ground state (10 atoms, 100 k-points, further k-points of its own for the field's response): 15 s on 16 vCPUs (Intel Xeon).", "pydefect, finite-size charge corrections, 14 runs: 2 to 3 s each on 4 vCPUs (AMD EPYC), summing to 29 s.", "Our DFT code, r²SCAN single point, 4 runs (80 atoms, 1 k-point): from 19 s (charged cell) to 42 s (spin-polarised) on 4 vCPUs (Intel Xeon), summing to 2.4 min.", "Its runs, timed or not, include those on the perfect crystal, and any on an element, but not those behind its hull of competing phases."]}}